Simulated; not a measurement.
{"formula": "BaEr2S4", "space_group": "Pnma", "property": "band gap under pressure", "method": {"name": "r²SCAN, from cells of slightly less and more volume with the shape and atoms relaxed, at 0 K", "program": "our DFT code", "known_error": "In our tests of r²SCAN on nine mostly stiff crystals without moments, the gap's dE/d ln V was on average 1.0 eV from the measured one and its dE/dP 7 meV per GPa, though a soft crystal's error per GPa can be many times that; none of those tests used our PAW files with 4f in the core."}, "notes": ["With 4f held in the core, the band edges are those of the other electrons, and the real crystal may have a 4f level between them.", "The remaining notes are on the crystal's structure and ground state.", "Er is calculated as trivalent, with its 4f electrons held in the core, so their moment and levels are left out. Its PAW file is pslibrary's, regenerated with an added f projector that was set by agreement with VASP.", "The gap in r²SCAN is usually too narrow, but the 4f levels that are left out, above all Pr's and Tb's, can really lie inside a wide gap, and make the real one narrower still."], "values": {"gap_slope_with_pressure_meV_per_GPa": -38.7, "gap_slope_with_log_volume_eV": 2.59, "least_direct_gap_slope_with_log_volume_eV": 2.59, "hydrostatic_bulk_modulus_GPa": 67.0}, "structure": {"cell": {"a": 12.227, "b": 4.001, "c": 14.422}, "sites": [["Ba", "4c", 0.2416, 0.25, 0.1624], ["Er", "4c", 0.0656, 0.25, 0.3913], ["Er", "4c", 0.0792, 0.25, 0.8988], ["S", "4c", 0.0816, 0.25, 0.5763], ["S", "4c", 0.2934, 0.25, 0.8396], ["S", "4c", 0.3774, 0.25, 0.5235], ["S", "4c", 0.4765, 0.25, 0.2832]], "relaxed_in": "r²SCAN", "starting_structure": "a measured one from the Crystallography Open Database"}, "ground_state": {"method": "r²SCAN", "program": "our DFT code", "energy_above_hull_meV_per_atom": 0, "band_gap_eV": 2.11, "magnetic_order_without_4f_moments": "none"}, "notes_on_the_results": {"notes": ["With 2% less and more volume (steps of 0.02 in ln V), and the shape and atoms relaxed, the pressure changes by +1.39 and −1.29 GPa, which is a bulk modulus of 67.0 GPa. Each 1% of volume changes a by 0.41%, b by 0.30% and c by 0.29%.", "The r²SCAN gap changes by −53 meV when squeezed and by +50 meV when stretched, so dE/d ln V is 2.59 eV and dE/dP is −38.7 meV per GPa.", "The gap stays direct, so the least direct gap has nearly the same slope."]}, "run_times": {"this_property": ["Our DFT code, r²SCAN relaxation in a fixed cell, 6 runs (28 atoms, 81 k-points): from 21 s (1 step) to 1.9 min (5 steps) on 16 vCPUs (Intel Xeon), summing to 6.8 min.", "Our DFT code, r²SCAN single point with band energies, 3 runs (28 atoms, 12 k-points): from 14 s (bands at 27 k-points) to 22 s (bands at 21 k-points) on 16 vCPUs (Intel Xeon), summing to 54 s.", "Together these used 2.0 vCPU-hours."]}}